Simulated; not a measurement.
{"material": "amorphous SiO₂/largely crystalline HfO₂ with an oxide layer of 50% Ba and 50% Dy", "family": "dipole layers between amorphous silica and largely crystalline hafnia", "design": {"dopant": "Dy", "codopant": "Ba", "share": 50}, "added_cations_1e14_per_cm2": {"Ba": 3.63, "Dy": 3.63}, "method": "Learned potentials made this structure. NEP89 quenched the two films, and PET-MAD relaxed them, and then, with every mass set to 25 u, melted the middle of the stack at 5000 K, held it at 3200 K for 4.5 ps, cooled it to 1400 K in 9 ps and then to 100 K, and relaxed it. r²SCAN in our DFT code at 500 eV (PAW, Γ point, dipole correction) then relaxed it for up to 12 steps, towards 0.12 eV/Å. Atoms tagged 0 stayed where the potentials put them, and those tagged 2 moved as one body. The undoped stacks' and crystalline oxides' values were calculated beforehand in our DFT code, with the same PAW files. A threshold shift is the vacuum step of a blank, which is the same stack with a layer of HfO₂, less this stack's. The learned potential is poor for open 4f shells, so it melted Y in place of Dy, and only the DFT relaxation tells the two apart. There Dy is trivalent, with its 4f electrons held in the core, so their levels are left out of the gap.", "check_against_measurements": "This method missed its check: for six elements, differences between mean shifts were 0.32 V off, where 0.25 was allowed and predicting no change gives 0.44. That supports a large change's direction, and not its size. The other quantities are unchecked. No measured shift was compared for Ba. Measured with Dy alone, in other stacks: about −0.25 V from a 1 nm cap, of which an unknown share reached the interface (Van Elshocht et al., Journal of Vacuum Science and Technology B 27, 209, 2009).", "limits": "There is no silicon channel, gate metal or fixed charge, and the layer was put at the interface by hand. The potentials have no explicit long-range electrostatics. PET-MAD's energies favour large dipoles more than r²SCAN's do, so it probably exaggerates differences between layers. The slab's free faces can set its gap. The melt's height is fixed by an assumed volume for each oxide, which the added thickness mostly repeats.", "note": "This is one small glass. Its step scatters from glass to glass by 0.6 to 1.2 V, depending on the layer, so only the mean of many is a prediction. A state's shares are as our DFT code divides it among the atoms, and another division would give other shares.", "caution": "Some of these results are doubtful; see the notes after them.", "zero_of_the_shifts": "The blank only adds HfO₂ to HfO₂, which should shift nothing, yet its vacuum step lies 0.26 ± 0.05 V from that of the stack with no layer, for an unknown cause. So the zero of these shifts is unsure by about that much, and those from the blank were mostly more negative than the measured ones.", "threshold_shift_of_all_cells_V": {"mean": -0.98, "standard_error": 0.08, "cells": 128, "mean_from_the_stack_with_no_layer": -0.715}, "r2SCAN": {"vacuum_step_hafnia_less_silica_eV": -0.592, "slab_gap_eV": 4.174, "highest_filled_state_shares": {"Si": 0.0, "O": 0.95, "Hf": 0.05, "Ba": 0.0, "Dy": 0.0}, "lowest_empty_state_shares": {"Si": 0.06, "O": 0.64, "Hf": 0.08, "Ba": 0.19, "Dy": 0.03}, "threshold_shift_V": -0.887, "largest_force_left_eV_per_angstrom": 0.104, "dopants": {"Ba": {"effective_coordination_number": 4.65, "oxygen_bond_angstrom": 2.7, "share_of_its_oxygens_on_Si": 0.59, "share_of_its_oxygens_on_Hf": 0.41}, "Dy": {"effective_coordination_number": 5.7, "oxygen_bond_angstrom": 2.278, "share_of_its_oxygens_on_Si": 0.37, "share_of_its_oxygens_on_Hf": 0.63}}, "Si_O_Si_bridges": 42, "oxygens_on_one_Si": 12, "O_O_bonds": 0}, "structure_from_the_learned_potentials": {"cell_angstrom": [10.5, 10.5, 30.0], "elements": "Si O Si O O O O O O Si O O Si O O O Si O O O Si O O O Si O O O O O Si O Si Si Si Si Si Si O O O O O Si Si O O O Si O O Si O Si Si O O Si O Si O O O O Si O O O O O Si O O Hf O O O O O O O O Hf Hf O Hf O O Hf O O O O O O O O O Hf Hf Hf Hf Hf Hf Hf O Hf O O O O O Hf Hf Hf Hf O O O Hf O O O Hf O O O Hf O O O O O Hf Hf O O O O Hf O Hf O O Ba O O Ba Dy O Dy O O Ba O Dy O O Ba O O Dy", "tags": "001010011000010001111111000001010000111000110110110101100110010001101110211221221112112121212112221212111221111211212211222211222212122112121221111111111111111111", "positions_angstrom": [[4.132, 8.754, 6.152], [2.688, 8.373, 5.45], [1.306, 0.479, 11.788], [7.721, 10.191, 6.513], [8.471, 8.401, 12.436], [3.812, 10.216, 6.76], [1.936, 1.716, 6.27], [3.99, 3.054, 10.407], [6.403, 2.058, 10.622], [5.612, 3.394, 6.864], [0.353, 2.418, 8.36], [10.269, 0.332, 6.866], [8.254, 7.881, 8.687], [9.3, 2.874, 10.564], [8.756, 3.938, 8.122], [3.432, 5.638, 8.57], [9.342, 2.672, 8.953], [1.888, 1.545, 10.727], [2.718, 7.786, 12.733], [7.54, 10.443, 14.828], [5.91, 0.638, 11.26], [4.98, 5.348, 13.305], [10.461, 3.535, 12.931], [1.539, 6.671, 10.521], [0.407, 1.832, 6.822], [3.043, 1.366, 8.539], [9.001, 9.326, 8.67], [4.945, 4.82, 6.44], [0.233, 7.231, 5.771], [1.362, 9.451, 11.216], [9.237, 6.753, 6.21], [3.381, 8.03, 10.037], [8.638, 3.799, 6.495], [2.546, 6.866, 9.195], [3.883, 5.871, 7.015], [1.753, 7.31, 6.297], [2.255, 8.092, 11.252], [7.151, 1.3, 13.955], [4.36, 0.485, 10.754], [9.83, 2.774, 5.994], [2.514, 5.866, 6.12], [5.71, 3.415, 8.468], [10.302, 0.944, 12.028], [1.968, 0.619, 14.653], [7.04, 8.724, 6.294], [6.556, 2.439, 14.934], [2.314, 0.698, 13.044], [8.46, 1.379, 8.475], [5.566, 3.372, 10.072], [8.278, 2.013, 13.031], [4.424, 7.41, 7.04], [7.321, 8.277, 11.374], [5.634, 8.903, 5.49], [6.085, 5.665, 12.158], [9.611, 2.43, 12.142], [9.16, 6.843, 7.833], [8.917, 5.226, 5.782], [3.342, 1.593, 10.088], [7.923, 7.396, 10.143], [3.354, 1.25, 6.971], [6.888, 8.104, 7.815], [6.985, 7.768, 14.648], [7.098, 3.296, 6.198], [4.581, 2.198, 6.459], [8.854, 0.055, 7.625], [5.963, 0.752, 12.903], [0.469, 0.006, 14.755], [1.863, 7.658, 7.917], [5.91, 4.766, 10.789], [6.67, 9.738, 10.923], [7.887, 8.9, 15.375], [8.114, 7.74, 5.547], [9.138, 1.526, 24.496], [4.156, 6.771, 20.318], [2.734, 1.521, 20.894], [6.329, 1.523, 24.546], [9.139, 5.028, 24.494], [5.484, 6.796, 18.756], [1.399, 3.274, 22.734], [3.894, 8.524, 24.497], [5.399, 3.047, 18.82], [8.262, 8.506, 20.763], [1.666, 8.546, 18.871], [10.433, 10.272, 24.123], [0.627, 5.275, 17.278], [6.698, 1.571, 19.401], [3.889, 1.53, 24.492], [8.111, 6.36, 18.683], [7.766, 1.525, 23.023], [5.202, 8.586, 20.552], [3.93, 6.773, 22.537], [5.264, 1.506, 20.834], [9.145, 8.526, 24.496], [7.93, 3.242, 18.868], [2.758, 4.952, 20.853], [3.886, 5.028, 24.498], [6.328, 5.024, 24.547], [3.924, 3.281, 22.537], [6.475, 4.967, 18.729], [5.183, 6.774, 24.123], [1.05, 8.553, 14.997], [2.518, 5.026, 23.021], [9.338, 3.294, 20.334], [9.157, 6.595, 20.429], [1.521, 4.872, 18.985], [6.649, 3.275, 22.733], [10.436, 6.775, 24.118], [5.876, 4.722, 16.877], [5.251, 4.983, 20.442], [8.018, 1.586, 20.955], [0.347, 10.136, 19.217], [9.175, 3.273, 22.539], [4.105, 3.287, 20.433], [1.42, 1.443, 19.383], [7.766, 5.025, 23.022], [4.153, 10.283, 20.353], [9.178, 10.273, 22.539], [1.079, 5.025, 24.544], [6.043, 7.296, 11.808], [9.281, 10.391, 20.439], [1.079, 1.524, 24.55], [6.335, 8.526, 24.548], [6.652, 10.274, 22.731], [5.178, 3.275, 24.121], [7.78, 8.672, 16.959], [0.016, 5.009, 20.33], [6.654, 6.776, 22.736], [5.186, 10.273, 24.121], [1.402, 10.275, 22.734], [3.929, 10.271, 22.54], [2.661, 6.681, 18.89], [9.179, 6.776, 22.536], [1.11, 8.204, 16.895], [2.521, 8.526, 23.023], [2.515, 1.525, 23.024], [10.495, 1.578, 20.798], [0.224, 2.962, 18.703], [1.405, 6.776, 22.729], [8.011, 4.953, 20.915], [10.429, 3.273, 24.123], [2.21, 2.009, 15.405], [7.77, 8.525, 23.024], [1.085, 8.523, 24.546], [10.496, 7.479, 19.231], [10.244, 3.248, 15.954], [0.704, 6.747, 14.167], [9.45, 8.383, 15.134], [2.172, 5.02, 12.842], [6.755, 8.628, 18.878], [7.51, 5.311, 12.833], [9.044, 6.678, 13.653], [5.474, 0.061, 18.69], [2.837, 9.786, 15.14], [4.822, 8.772, 13.759], [2.742, 3.172, 18.832], [6.652, 4.747, 14.943], [2.788, 10.401, 18.749], [2.648, 8.58, 20.76], [4.424, 2.052, 16.7], [8.678, 5.428, 15.521], [8.048, 0.082, 18.944], [9.611, 6.855, 17.067]]}, "structure_after_r2SCAN": {"cell_angstrom": [10.5, 10.5, 30.0], "elements": "Si O Si O O O O O O Si O O Si O O O Si O O O Si O O O Si O O O O O Si O Si Si Si Si Si Si O O O O O Si Si O O O Si O O Si O Si Si O O Si O Si O O O O Si O O O O O Si O O Hf O O O O O O O O Hf Hf O Hf O O Hf O O O O O O O O O Hf Hf Hf Hf Hf Hf Hf O Hf O O O O O Hf Hf Hf Hf O O O Hf O O O Hf O O O Hf O O O O O Hf Hf O O O O Hf O Hf O O Ba O O Ba Dy O Dy O O Ba O Dy O O Ba O O Dy", "tags": "001010011000010001111111000001010000111000110110110101100110010001101110211221221112112121212112221212111221111211212211222211222212122112121221111111111111111111", "positions_angstrom": [[4.132, 8.754, 6.152], [2.688, 8.373, 5.45], [1.202, 0.344, 11.824], [7.721, 10.191, 6.513], [8.325, 8.249, 12.496], [3.812, 10.216, 6.76], [1.936, 1.716, 6.27], [3.941, 2.945, 10.422], [6.326, 1.918, 10.581], [5.612, 3.394, 6.864], [0.353, 2.418, 8.36], [10.269, 0.332, 6.866], [8.254, 7.881, 8.687], [9.246, 2.818, 10.572], [8.756, 3.938, 8.122], [3.432, 5.638, 8.57], [9.342, 2.672, 8.953], [1.846, 1.374, 10.76], [2.754, 7.51, 12.68], [7.303, 10.229, 14.83], [5.826, 0.508, 11.242], [4.848, 5.167, 13.298], [10.326, 3.355, 12.989], [1.515, 6.601, 10.473], [0.407, 1.832, 6.822], [3.043, 1.366, 8.539], [9.001, 9.326, 8.67], [4.945, 4.82, 6.44], [0.233, 7.231, 5.771], [1.302, 9.298, 11.324], [9.237, 6.753, 6.21], [3.343, 8.027, 10.047], [8.638, 3.799, 6.495], [2.546, 6.866, 9.195], [3.883, 5.871, 7.015], [1.753, 7.31, 6.297], [2.223, 7.964, 11.272], [7.012, 1.118, 13.95], [4.277, 0.352, 10.747], [9.83, 2.774, 5.994], [2.514, 5.866, 6.12], [5.71, 3.415, 8.468], [10.185, 0.805, 11.954], [1.682, 0.441, 14.74], [7.04, 8.724, 6.294], [6.448, 2.276, 14.924], [2.103, 0.581, 13.152], [8.46, 1.379, 8.475], [5.512, 3.264, 10.064], [8.163, 1.787, 13.017], [4.424, 7.41, 7.04], [7.217, 8.142, 11.389], [5.634, 8.903, 5.49], [5.975, 5.516, 12.18], [9.492, 2.281, 12.146], [9.16, 6.843, 7.833], [8.917, 5.226, 5.782], [3.287, 1.488, 10.106], [7.892, 7.363, 10.127], [3.354, 1.25, 6.971], [6.888, 8.104, 7.815], [6.748, 7.545, 14.627], [7.098, 3.296, 6.198], [4.581, 2.198, 6.459], [8.854, 0.055, 7.625], [5.821, 0.63, 12.884], [0.165, -0.121, 14.848], [1.863, 7.658, 7.917], [5.853, 4.643, 10.798], [6.585, 9.609, 10.928], [7.581, 8.679, 15.432], [8.114, 7.74, 5.547], [8.668, 1.161, 24.565], [3.714, 6.419, 20.396], [2.277, 1.17, 20.957], [5.859, 1.158, 24.615], [8.668, 4.663, 24.563], [5.044, 6.427, 18.818], [0.929, 2.91, 22.804], [3.424, 8.159, 24.566], [4.978, 2.737, 18.911], [7.79, 8.152, 20.82], [1.24, 8.197, 18.998], [9.963, 9.908, 24.192], [0.21, 4.974, 17.372], [6.252, 1.213, 19.473], [3.419, 1.166, 24.561], [7.683, 6.051, 18.726], [7.296, 1.16, 23.092], [4.756, 8.23, 20.604], [3.46, 6.409, 22.606], [4.818, 1.158, 20.902], [8.674, 8.162, 24.566], [7.503, 2.874, 18.926], [2.289, 4.582, 20.924], [3.416, 4.663, 24.567], [5.858, 4.659, 24.617], [3.454, 2.917, 22.606], [6.061, 4.63, 18.83], [4.713, 6.41, 24.192], [0.72, 8.401, 15.162], [2.047, 4.661, 23.09], [8.889, 2.934, 20.399], [8.693, 6.244, 20.501], [1.071, 4.513, 19.089], [6.179, 2.91, 22.803], [9.966, 6.41, 24.188], [5.578, 4.367, 16.909], [4.795, 4.641, 20.527], [7.56, 1.224, 21.024], [-0.098, 9.777, 19.312], [8.705, 2.909, 22.609], [3.652, 2.94, 20.509], [0.978, 1.084, 19.445], [7.296, 4.66, 23.092], [3.712, 9.933, 20.429], [8.708, 9.908, 22.608], [0.609, 4.661, 24.614], [5.951, 7.139, 11.796], [8.826, 10.035, 20.511], [0.608, 1.159, 24.619], [5.865, 8.162, 24.618], [6.182, 9.909, 22.8], [4.708, 2.91, 24.19], [7.338, 8.434, 16.992], [-0.458, 4.656, 20.41], [6.184, 6.411, 22.806], [4.716, 9.908, 24.19], [0.932, 9.91, 22.804], [3.458, 9.907, 22.609], [2.228, 6.325, 18.978], [8.708, 6.412, 22.606], [0.735, 7.908, 17.026], [2.051, 8.161, 23.092], [2.045, 1.161, 23.093], [10.042, 1.228, 20.847], [-0.2, 2.637, 18.78], [0.935, 6.412, 22.798], [7.527, 4.602, 20.949], [9.959, 2.909, 24.192], [1.921, 1.811, 15.525], [7.3, 8.16, 23.093], [0.615, 8.159, 24.615], [10.062, 7.134, 19.347], [9.917, 2.973, 15.993], [0.532, 6.707, 14.133], [9.153, 8.176, 15.279], [2.024, 4.933, 12.835], [6.308, 8.282, 18.93], [7.38, 5.133, 12.874], [8.853, 6.52, 13.711], [5.036, -0.295, 18.771], [2.512, 9.57, 15.195], [4.635, 8.674, 13.785], [2.317, 2.834, 18.891], [6.436, 4.561, 14.979], [2.344, 10.024, 18.856], [2.207, 8.212, 20.864], [4.162, 1.99, 16.698], [8.422, 5.238, 15.551], [7.616, -0.262, 19.01], [9.24, 6.585, 17.178]]}, "notes_on_the_results": {"known_limit": "Where our DFT code holds a lanthanide's 4f shell in the core, it uses pslibrary's PAW files with an added f projector. That projector was set by agreement with VASP, so a repeat in VASP isn't wholly independent. "}, "run_times": ["melt and quench of 2 cells with the learned potential PET-MAD, 64 runs (162 atoms): 2,044 to 5,319 s each on 4 vCPUs (AMD EPYC, Intel Xeon).", "r²SCAN relaxation in our DFT code, 128 runs (162 atoms): 120 to 1,355 s each on 16 vCPUs (AMD EPYC, Intel Xeon).", "HSE06 single point in our DFT code, 4 runs (162 atoms): 487 to 841 s each on 16 vCPUs (AMD EPYC)."]}